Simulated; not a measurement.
{"formula": "ZrMo2O8", "space_group": "P-3m1", "property": "band gap under pressure", "method": {"name": "r²SCAN+rVV10, from cells of slightly less and more volume with the shape and atoms relaxed, at 0 K", "program": "dft", "known_error": "In our tests of r²SCAN on nine mostly stiff crystals without moments, the gap's dE/d ln V was on average 1.0 eV from the measured one and its dE/dP 7 meV per GPa, though a soft crystal's error per GPa can be many times that."}, "notes": ["Its molecules, chains or layers are only weakly bound to one another, so the modulus, and any slope per GPa, is rough.", "The remaining notes are on the crystal's structure and ground state.", "In a wide-gap oxide of Ti, V, Nb, Ta, Mo or W, the gap in r²SCAN+rVV10 is typically 0 to 15% below the measured edge of absorption, by our tests."], "caution": "Some of these results are doubtful; see the notes after them.", "structure": {"cell": {"a": 5.923, "c": 5.526}, "sites": [["Zr", "1a", 0, 0, 0], ["Mo", "2d", "1/3", "2/3", 0.3111], ["O", "2d", "1/3", "2/3", 0.6189], ["O", "6i", 0.1677, 0.8323, 0.2109]], "relaxed_in": "r²SCAN+rVV10", "starting_structure": "a calculated one from the Materials Project"}, "values": {"gap_slope_with_pressure_meV_per_GPa": -9.7, "gap_slope_with_log_volume_eV": 0.05, "least_direct_gap_slope_with_log_volume_eV": 0.22, "hydrostatic_bulk_modulus_GPa": 5.3}, "measured": ["Measured on ZrMo2O8 (ε): bulk modulus 74 GPa.", "Measured on ZrMo2O8 (α, P-31c): bulk modulus 17 GPa."], "ground_state": {"method": "r²SCAN+rVV10", "program": "dft", "energy_above_hull_meV_per_atom": 33, "band_gap_eV": 3.61, "magnetic_order": "none"}, "notes_on_the_results": {"notes": ["With 2% less and more volume (steps of 0.02 in ln V), and the shape and atoms relaxed, the pressure changes by +0.09 and −0.13 GPa, which is a bulk modulus of 5.3 GPa. Each 1% of volume changes a by −0.12% and c by 1.25%.", "The r²SCAN+rVV10 gap changes by 0 meV when squeezed and by +2 meV when stretched, so dE/d ln V is 0.05 eV and dE/dP is −9.7 meV per GPa. The two sides differ, so that slope is rough.", "The least direct gap changes by −3 meV when squeezed and by +6 meV when stretched, so its dE/d ln V is 0.22 eV and its dE/dP is −40.2 meV per GPa. The two sides differ, so that slope is rough.", "Its elastic constants didn't settle whether the structure is mechanically stable, and these results are for it with its symmetry kept.", "A slope of under 1 eV in the volume is within the method's error, so even its sign is unsure.", "The remaining notes are on the crystal's structure and ground state.", "The crystal lies 33 meV per atom above another structure of this formula, a measured one (COD 1540280) in space group C2/c."]}, "run_times": {"this_property": ["r²SCAN+rVV10 relaxation in a fixed cell, 5 runs (11 atoms, 336 k-points): from 5 s (1 step) to 29 s (5 steps) on 16 vCPUs (AMD EPYC), summing to 81 s.", "r²SCAN+rVV10 single point with band energies, 3 runs (11 atoms, bands at 52 k-points): from 10 s (80 k-points) to 20 s (4×4×4 k-mesh) on 4 vCPUs (AMD EPYC), summing to 40 s.", "Together these used 24 vCPU-minutes."]}}